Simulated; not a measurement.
{"what": "The passage of one S atom through monolayer h-BN with a six-atom hole (one ring).", "series": ["Non-metal atoms through monolayer h-BN with a six-atom hole (one ring) (the atom changes)", "S atoms through openings in monolayer h-BN (the opening changes)", "S atoms through sheets with a six-atom hole (one ring) (the sheet changes)"], "method": "Plane-wave PAW DFT in VASP 6.6.1, with Gaussian smearing of 0.01 eV, and a correction of the energy for the cell's dipole. Structures, and every value that names no other method, are from r²SCAN+rVV10 on Γ alone, at its own lattice constant. Structures, paths and vibrations are on quicker settings (450 eV, coarser grids and softer datasets), and the values under energies are single points at 500 eV. At each minimum and top the next lower total moment was tried too. So was the next higher, if the free guest and the empty sheet have that much, if moments were opposed, or if the gap for turning a spin was under 1.2 eV. Where a low-lying state had two or more unpaired electrons on separate atoms, one start with those opposed was tried as well. The values of HSE06+D3(BJ), rev-vdW-DF2, RPBE+D3(0) are single points at those structures, from r²SCAN+rVV10's lowest spin state and any of another total within 0.4 eV, and not their own minima or saddles. D3 is added by the library dftd3, with no three-body term. The periodic cell is neutral, with one guest, and the sheet free-standing, with no substrate or field. Spin is collinear, with no spin–orbit coupling. Energies are static, with no zero-point or thermal terms, except where they say so.", "search": "The learned potential PET-MAD-S 1.6 proposed the structures: it dropped the atom on up to ten spots of each face (or of one, where they're alike) and put it at 16 random places in the sheet, all within 3.5 Å of the defect's middle. The minima and tops given here were then relaxed in r²SCAN+rVV10, with every atom free and the cell fixed, by our own optimiser. A hop's images were roughly relaxed across it, each with a spring to its proposed place, and its saddle was then converged with no spring. A saddle's order was tested only in the guest's own vibrations. The atom was also dropped into the widest channel in r²SCAN+rVV10 itself, and straight over the potential's best landing if that lay within the sheet and no other drop had reached it. The path is the lowest over all those hops, which may be joined through copies by symmetry. Hops that looked far lower than the highest weren't climbed. No path was tried on which the atom stays behind in place of one of the sheet's, or carries one away, so a lower route may exist.", "lab_check": "This kind missed its only measured barrier: r²SCAN+rVV10 gives 4.2 eV for H through flat graphene, four times the 1.0 eV that one lab infers for it (Sun et al., arXiv:1912.09220), perhaps of another process. H's binding to graphene is within 3% of a value inferred from its lifetime on graphite, and Si's bond in graphene's vacancy within 4% of its imaged length. Six of seven observed sites or moments are right. The exception is H on h-BN, which is seen on B in a thin film, and here rests unbonded. Nothing is checked for the chalcogenides, or for a barrier at a defect.", "known_errors": "The search can miss a lower path or minimum. Two random cases that were searched again, harder and from another seed, gave the same within 1 meV, which is too few to say how often. The cell's size is still untested for atoms. The other functionals are at the main one's lattice constant, so part of their spread is strain. In graphene and h-BN, RPBE gains about 0.8 eV for each Å by which the sheet's bonds lengthen in all, which can be most of a low barrier, and rev-vdW-DF2 a third of that. ", "definitions": "A minimum counts if the guest has pulled none of the sheet's atoms from its place and lies within 4.3 Å of the defect's axis, or else only where no other was found. A landing is the lowest such one that an atom dropped from that side relaxed into, which can lie within the sheet, or any lower one on the paths at over 0.5 Å from the middle on that side, if the way from there has the same top. A barrier is the path's top over that landing, so it leaves out the energy to get away again afterwards. The binding energy is the free atom's and the empty sheet's, less that of the deepest minimum that counts, which needn't lie on the path. A height is over the sheet's middle plane, as that lies about the atom. ", "empty_sheet": {"cell": "B33N33", "lattice_constant_A": 2.498, "faces_are_alike": true, "widest_straight_channel_radius_to_the_nuclei_A": 2.83, "buckling_A": 0.04, "cell_moment_muB": 0, "gap_between_the_cells_levels_at_Γ_eV": {"r²SCAN+rVV10": 3.07, "HSE06+D3(BJ)": 3.99}, "about": "It was relaxed from the lowest form that an earlier search, in our DFT code, had found from starts near the plain cut. One whose atoms have hopped to other sites could be lower.", "largest_move_as_the_opening_relaxed_A": 0.34}, "free_atom_moment_muB": {"r²SCAN+rVV10": 2.0, "HSE06+D3(BJ)": 2.0, "rev-vdW-DF2": 2.0, "RPBE+D3(0)": 2.0}, "outcome": "From above the atom relaxes as far as it does from below, so no barrier was found on the way in. What holds it back is the depth of its minimum. In r²SCAN+rVV10 the opening holds the atom 5.2 eV more tightly than the perfect sheet's face does, so getting away costs more than passing.", "energies": {"barrier_from_above_eV": {"r²SCAN+rVV10": 0.0}, "binding_energy_eV": {"r²SCAN+rVV10": 5.9, "HSE06+D3(BJ)": 5.99, "rev-vdW-DF2": 6.07, "RPBE+D3(0)": 5.77}, "deepest_minimum_over_an_adatom_on_the_perfect_sheet_eV": {"r²SCAN+rVV10": -5.16, "HSE06+D3(BJ)": -5.21, "rev-vdW-DF2": -5.09, "RPBE+D3(0)": -5.05}}, "agreement": {"binding_energy": "The 4 functionals span 0.30 eV (5% of r²SCAN+rVV10's value), and agree on the sign."}, "landing_from_above": {"height_A": 0.0, "nearest_neighbours_A": {"N": [1.79], "B": [1.88]}, "moment_in_the_guest's_paw_sphere_muB": 0.0, "guest_bader_charge_e": -0.24, "largest_move_of_a_sheet_atom_A": 0.36, "cell_moment_muB": 0, "gap_between_the_cells_levels_at_Γ_eV": {"r²SCAN+rVV10": 2.46, "HSE06+D3(BJ)": 3.27}}, "held_in_the_widest_channel": {"about": "In r²SCAN+rVV10 on the quicker settings, with the atom held at the height at which that is narrowest, and all else roughly relaxed on a spring. It needn't be a minimum or a saddle.", "over_the_free_atom_eV": -1.65}, "structures": {"about": "Cartesian positions in Å, from r²SCAN+rVV10, of the guest and then of 24 of the sheet's atoms about its way.", "cell": [[14.99, 0.0, 0.0], [-7.495, 12.982, 0.0], [0.0, 0.0, 14.0]], "empty": ["B -1.15 3.59 0.01", "N 0.00 2.83 0.00", "B 2.53 -2.79 0.01", "N 3.75 -3.60 0.01", "N 2.45 -1.42 0.00", "B 2.79 1.61 -0.01", "N 3.76 0.70 -0.01", "B 1.15 3.59 -0.01", "N 2.48 2.91 -0.02", "B 3.68 -0.80 0.00", "N 5.00 -1.45 0.00", "B 5.03 1.44 -0.01", "N -3.75 -3.60 -0.01", "N -3.76 0.70 0.01", "B -1.27 -5.08 0.00", "B -2.53 -2.79 -0.01", "N -1.28 -3.61 0.00", "B -3.68 -0.80 0.00", "N -2.45 -1.42 0.00", "B -2.79 1.61 0.01", "N -2.48 2.91 0.02", "B 1.27 -5.08 0.01", "B 0.00 -3.22 0.00", "N 1.28 -3.61 0.01"], "landing_from_above": ["S 0.67 -1.09 0.00", "B -1.14 3.57 0.00", "N 0.02 2.83 0.01", "B 2.52 -2.97 -0.01", "N 3.77 -3.66 -0.02", "N 2.41 -1.54 -0.01", "B 2.74 1.64 0.01", "N 3.68 0.68 0.00", "B 1.16 3.62 0.01", "N 2.49 2.94 0.01", "B 3.63 -0.80 -0.01", "N 4.93 -1.46 -0.01", "B 4.99 1.44 0.00", "N -3.72 -3.57 0.01", "N -3.79 0.70 0.01", "B -1.22 -4.99 0.00", "B -2.45 -2.78 0.01", "N -1.18 -3.54 0.00", "B -3.69 -0.79 0.01", "N -2.45 -1.38 0.01", "B -2.80 1.59 0.01", "N -2.47 2.89 0.00", "B 1.27 -5.10 -0.01", "B 0.10 -2.88 -0.01", "N 1.29 -3.68 -0.01"]}, "run_times": ["r²SCAN+rVV10 relaxations of the perfect sheet's unit in VASP, at eight lattice constants (2 atoms): 412 s on 8 vCPUs (AMD EPYC).", "r²SCAN+rVV10 relaxation in VASP, with any trials of other spin states, 6 runs (66 to 67 atoms): 265 to 10,526 s each on 16 vCPUs (AMD EPYC, Intel Xeon).", "a search for resting places and paths, by the learned potential PET-MAD-S 1.6 (67 atoms): 157 s on 8 vCPUs (AMD EPYC).", "r²SCAN+rVV10 relaxation of one image across its path, in VASP (67 atoms): 1,201 s on 16 vCPUs (AMD EPYC).", "single points in VASP, with any trials of other spin states, by r²SCAN+rVV10, rev-vdW-DF2, RPBE+D3(0), 2 runs (66 to 67 atoms): 318 to 2,778 s each on 16 vCPUs (AMD EPYC).", "single points in VASP, with any trials of other spin states, by r²SCAN+rVV10, HSE06+D3(BJ), 2 runs (66 to 67 atoms): 287 to 2,408 s each on 32 vCPUs (Intel Xeon).", "single points in VASP, with any trials of other spin states, by r²SCAN+rVV10, rev-vdW-DF2, RPBE+D3(0) (1 atoms): 563 s on 8 vCPUs (AMD EPYC).", "single points in VASP, with any trials of other spin states, by r²SCAN+rVV10, HSE06+D3(BJ) (1 atoms): 256 s on 8 vCPUs (AMD EPYC).", "single points in VASP, with any trials of other spin states, by r²SCAN+rVV10 (1 atoms): 139 s on 8 vCPUs (AMD EPYC)."]}